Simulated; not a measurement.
{"formula": "K2PaSbO6", "space_group": "P4/mmm", "property": "band gap", "method": {"name": "HSE06, without phonons or spin–orbit coupling, but for the values that name the coupling", "program": "dft", "known_error": "In our three tests on gaps that end in an empty f level, HSE06 without spin–orbit coupling lay 0 to 1.1 eV above the measured optical gap."}, "notes": ["The change that spin–orbit coupling makes to the gap is from HSE06 made self-consistent with it.", "The remaining notes are on the crystal's structure and ground state.", "Few compounds of Pa have been made, so a missing competing phase is likelier than usual."], "caution": "The crystal's structure or ground state is in some doubt; see the notes after the results.", "structure": {"cell": {"a": 5.878, "c": 4.198}, "sites": [["K", "2e", 0, 0.5, 0.5], ["Pa", "1a", 0, 0, 0], ["Sb", "1c", 0.5, 0.5, 0], ["O", "1b", 0, 0, 0.5], ["O", "1d", 0.5, 0.5, 0.5], ["O", "4j", 0.2615, 0.2615, 0]], "relaxed_in": "r²SCAN", "starting_structure": "a calculated one from the Alexandria database"}, "values": {"band_gap_eV": 4.0, "gap_type": "indirect", "valence_top_at": "Z", "conduction_bottom_at": "M", "least_direct_gap_eV": 4.43, "least_direct_gap_at": "M", "band_gap_with_spin_orbit_eV": 4.0, "least_direct_gap_with_spin_orbit_eV": 4.16}, "ground_state": {"method": "r²SCAN", "program": "dft", "energy_above_hull_meV_per_atom": 49, "band_gap_eV": 2.97, "band_gap_with_spin_orbit_eV": 2.97, "magnetic_order": "none"}, "notes_on_the_results": {"notes": ["The remaining notes are on the crystal's structure and ground state.", "The crystal lies 49 meV per atom above another structure of this formula, one from our own calculations in space group Fm-3m."]}, "run_times": {"this_property": ["HSE06 single point with band energies, 2 runs (10 atoms): 22 s (64 k-points, bands at 2 k-points) and 22 s (36 k-points, bands at 1 k-point) on 16 vCPUs.", "HSE06+SOC single point with band energies (10 atoms, 36 k-points, bands at 1 k-point): 61 s on 16 vCPUs (AMD EPYC).", "Together these used 28 vCPU-minutes."]}}